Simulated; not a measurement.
{"formula": "SrPdPtO6", "space_group": "P312", "property": "dielectric response", "method": {"name": "PBEsol+U (U = 2.5 eV on Pt) perturbation theory, at 0 K, in its magnetic order", "program": "dft", "known_error": "In our tests of PBEsol on magnetic insulators, nearly all with a U, the electronic permittivity was typically 17% above the measured one (17 crystals, whose mean errors ran from 5 to 40%), and the static one typically 15% off, mostly too high, and at worst by about 43% (19, many measured at room temperature), but no tested crystal had a moment on a 4d or 5d metal."}, "notes": ["The remaining notes are on the crystal's structure and ground state.", "With spin–orbit coupling a gap in r²SCAN is usually too narrow, so it needn't be nearer the real one than the gap without.", "The magnetic orders were compared without spin–orbit coupling, which is strong on Pt, and can change which is lowest.", "r²SCAN can choose the wrong magnetic order, or give one to a crystal that really has none."], "caution": "Some of these results are doubtful; see the notes after them.", "values": {"static_permittivity": null, "electronic_permittivity": null, "ionic_permittivity": null, "refractive_index": null, "principal_refractive_indices": null, "birefringence": null, "reflectance_below_the_gap": null, "electronic_polarisability_Å3_per_formula_unit": null, "static_permittivity_tensor": null, "electronic_permittivity_tensor": null, "born_charges_e": null, "infrared_active_frequencies_cm-1": null, "permittivity_that_each_adds": null, "other_optical_frequencies_cm-1": null, "highest_polar_longitudinal_frequency_cm-1": null}, "structure": {"cell": {"a": 5.203, "c": 5.373}, "sites": [["Sr", "1a", 0, 0, 0], ["Pd", "1d", "1/3", "2/3", 0.5], ["Pt", "1f", "2/3", "1/3", 0.5], ["O", "6l", 0.3747, 0.0034, 0.7018]], "relaxed_in": "r²SCAN", "starting_structure": "a calculated one from the Alexandria database"}, "ground_state": {"method": "r²SCAN", "program": "dft", "energy_above_hull_meV_per_atom": 82, "magnetic_order": "antiferromagnetic"}, "notes_on_the_results": {"notes": ["In r²SCAN the gap is under 0.3 eV, so the crystal was relaxed again in PBEsol+U, with a U of 2.5 eV on Pt. These results are for that crystal, and the structure that is given is the one from which it began. The new cell is 1.3% smaller, and its gap on the k-mesh is 0.07 eV.", "The numbers that follow are only as calculated, and are too unsure to count as results. In PBEsol+U the gap is only 0.07 eV, under our limit of 0.1 eV, below which the response to a field may not be converged.", "The k-mesh may be coarse for the vibrations. It wasn't refined further, since a small error in their forces would change the static permittivity by under 4%.", "Electronic permittivity ε∞, with the ions held: 47.70 in the plane of a and b and 14.69 along c, with a mean of 36.69. Well below the gap and above the vibrations, the mean gives a refractive index of 6.058, and the birefringence is 3.074, with the lower index for a field along c. The least direct gap is only 0.12 eV in PBEsol+U, whose gaps are usually too narrow, so the electronic permittivity and the figures that grow with it may be too large. In our tests r²SCAN's ε∞ was 7% above measurement in GaAs, but 29% in Cu₂O, whose band edge has d states.", "Born charges in e, as means over directions: Sr +2.96 (principal values +2.30, +2.30 and +4.29), Pd +1.37 (principal values +0.91, +1.60 and +1.60), Pt +2.76 (principal values +1.84, +3.22 and +3.22), O −1.18 (principal values −2.18, −1.18 and −0.18).", "Static permittivity, with the ions free and the cell held: 51.1 in the plane of a and b and 20.9 along c, with a mean of 41.0. Of the 4.32 that the ions add to the mean permittivity, 1.63 comes from the vibration at 117 cm⁻¹ (kinetic energy 65% Sr and 28% O), 1.13 from that at 119 cm⁻¹ (82% Sr) and 0.51 from that at 599 cm⁻¹ (94% O). The polar vibrations' mean frequency, weighted by what each adds and taken over inverse squares, is 143 cm⁻¹.", "Optical vibrations at Γ, without the longitudinal shift, in cm⁻¹: 117*, 119* (×2), 190*, 223* (×2), 230*, 269* (×2), 283* (×2), 286, 507* (×2), 523* (×2), 543*, 561, 565* (×2), 599* (×2), 602*, 637. Those marked * are infrared-active. The lowest optical vibration's kinetic energy is 65% Sr and 28% O, and the highest one's 100% O. With the field that a long polar wave brings, the polar vibrations reach 616 cm⁻¹ at most, so the highest frequency is still the 637 of one that isn't polar.", "Spin–orbit coupling closes the gap in r²SCAN, so these values, which leave it out, may be far off.", "The remaining notes are on the crystal's structure and ground state.", "Without a U, the gap in r²SCAN of a compound with moments on an open d shell can be several times too narrow."]}, "run_times": {"this_property": ["PBEsol+U single point, 12 runs (18 atoms, spin-polarised): from 11 s (32 k-points, light settings) to 29 s (48 k-points) on 4 vCPUs (Intel Xeon), summing to 4.2 min.", "PBEsol+U single point (18 atoms, 500 k-points, spin-polarised): 15 s on 16 vCPUs (AMD EPYC).", "PBEsol+U search for the lowest filling of the orbitals, 2 runs (18 atoms, 12 k-points, spin-polarised, light settings): 7 to 10 s each on 4 vCPUs (Intel Xeon).", "PBEsol+U relaxation (18 atoms, 196 k-points, spin-polarised, 5 steps): 34 s on 16 vCPUs (Intel Xeon).", "PBEsol+U single point with band energies, 3 runs (18 atoms, 500 k-points, spin-polarised): from 21 s (bands at 51 k-points) to 65 s (bands at 145 k-points) on 16 vCPUs, summing to 1.9 min.", "PBEsol+U DFPT Γ-point phonons, permittivity and Born charges with their ground state (18 atoms, 196 k-points, 864-point k-mesh for the field's response in a reduced basis, spin-polarised): 17 min on 32 vCPUs (Intel Xeon).", "PBEsol+U DFPT permittivity and Born charges with their ground state (18 atoms, 726 k-points, further k-points of its own for the field's response, spin-polarised): 11 min on 16 vCPUs (Intel Xeon).", "Together these used 13 vCPU-hours."]}}